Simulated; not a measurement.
{"material": "amorphous SiO₂/largely crystalline HfO₂ with an oxide layer of 75% Ge and 25% Y", "family": "dipole layers between amorphous silica and largely crystalline hafnia", "design": {"dopant": "Ge", "codopant": "Y", "share": 25}, "added_cations_1e14_per_cm2": {"Ge": 5.44, "Y": 1.81}, "method": "Learned potentials made this structure. NEP89 quenched the two films, and PET-MAD relaxed them, and then, with every mass set to 25 u, melted the middle of the stack at 5000 K, held it at 3200 K for 4.5 ps, cooled it to 1400 K in 9 ps and then to 100 K, and relaxed it. r²SCAN at 500 eV (PAW, Γ point, dipole correction) then relaxed it for up to 12 steps, towards 0.12 eV/Å. Atoms tagged 0 stayed where the potentials put them, and those tagged 2 moved as one body. The undoped stacks' and crystalline oxides' values were calculated beforehand in the DFT code, with the same PAW files. A threshold shift is the vacuum step of a blank, which is the same stack with a layer of HfO₂, less this stack's.", "check_against_measurements": "This method missed its check: for six elements, differences between mean shifts were 0.32 V off, where 0.25 was allowed and predicting no change gives 0.44. That supports a large change's direction, and not its size. The other quantities are unchecked. No measured shift was compared for Ge. Measured with Y alone, in other stacks: −0.14 V for 0.1 nm of its oxide, and −0.22 V for 0.7 nm (Zheng et al., IEEE Transactions on Electron Devices, 2022).", "limits": "There is no silicon channel, gate metal or fixed charge, and the layer was put at the interface by hand. The potentials have no explicit long-range electrostatics. PET-MAD's energies favour large dipoles more than r²SCAN's do, so it probably exaggerates differences between layers. The slab's free faces can set its gap. The melt's height is fixed by an assumed volume for each oxide, which the added thickness mostly repeats.", "note": "This is one small glass. Its step scatters from glass to glass by 0.6 to 1.2 V, depending on the layer, so only the mean of many is a prediction. A state's shares are as the DFT code divides it among the atoms, and another division would give other shares.", "zero_of_the_shifts": "The blank only adds HfO₂ to HfO₂, which should shift nothing, yet its vacuum step lies 0.26 ± 0.05 V from that of the stack with no layer, for an unknown cause. So the zero of these shifts is unsure by about that much, and those from the blank were mostly more negative than the measured ones. This layer's mean shift is negative from the blank and positive from the stack with no layer, so the calculation doesn't show which way it moves a threshold.", "threshold_shift_of_all_cells_V": {"mean": -0.084, "standard_error": 0.071, "cells": 126, "mean_from_the_stack_with_no_layer": 0.177}, "r2SCAN": {"vacuum_step_hafnia_less_silica_eV": -2.036, "slab_gap_eV": 3.734, "highest_filled_state_shares": {"O": 0.95, "Si": 0.03, "Hf": 0.0, "Y": 0.01, "Ge": 0.01}, "lowest_empty_state_shares": {"O": 0.53, "Si": 0.01, "Hf": 0.24, "Y": 0.03, "Ge": 0.2}, "threshold_shift_V": 0.13, "largest_force_left_eV_per_angstrom": 0.054, "dopants": {"Ge": {"effective_coordination_number": 4.05, "oxygen_bond_angstrom": 1.763, "share_of_its_oxygens_on_Si": 0.3, "share_of_its_oxygens_on_Hf": 0.61}, "Y": {"effective_coordination_number": 4.94, "oxygen_bond_angstrom": 2.255, "share_of_its_oxygens_on_Si": 0.6, "share_of_its_oxygens_on_Hf": 0.5}}, "Si_O_Si_bridges": 39, "oxygens_on_one_Si": 18, "O_O_bonds": 0}, "structure_from_the_learned_potentials": {"cell_angstrom": [10.5, 10.5, 29.0], "elements": "O O O O O Si O Si O O O O Si O Si O Si O Si O O O O Si O Si Si Si O Si O O O Si O Si Si O Si Si O O Si O O Si O Si O O O O O O O Si Si O O O O Si O O O O O O Si O O Si O Hf O O O O Hf Hf O O Hf O O Hf O O Hf O Hf O O O O O Hf O Hf O O O O O O O Hf O O O Hf Hf Hf O O Hf O Hf Hf O O O Hf Hf Hf O O O O O O Hf Hf Hf O O Hf O O O O O O Hf O O O Y O O O Y Ge O O Ge O Ge O Ge O O Ge O Ge O O", "tags": "00010111010101100110000000010110111000000010110111001100010111111011110112222121121122112121222212112222122121122112121222111122211211121111121211111111111111111111111", "positions_angstrom": [[1.98, 3.914, 7.833], [7.871, 2.614, 7.951], [5.545, 5.747, 6.455], [4.892, 8.024, 10.219], [4.013, 0.08, 5.875], [1.422, 10.062, 14.858], [3.366, 4.723, 10.426], [4.137, 5.369, 15.442], [9.98, 6.447, 5.073], [5.95, 4.525, 10.466], [4.756, 4.007, 8.223], [6.625, 1.146, 11.67], [0.583, 4.335, 8.563], [6.952, 9.538, 9.987], [3.402, 8.3, 10.832], [0.914, 9.46, 8.813], [7.845, 2.907, 6.336], [4.329, 6.245, 14.062], [1.914, 0.061, 9.447], [8.814, 4.104, 5.815], [8.344, 1.584, 5.501], [6.611, 7.559, 8.132], [1.002, 4.284, 5.419], [5.262, 9.753, 6.491], [1.362, 9.98, 6.299], [8.335, 0.04, 6.023], [10.143, 5.045, 5.914], [9.907, 1.058, 11.207], [5.351, 8.254, 5.868], [3.76, 2.535, 16.427], [1.665, 10.432, 16.461], [2.798, 0.661, 8.127], [8.886, 4.835, 16.216], [7.341, 10.156, 11.446], [0.052, 9.372, 14.349], [9.176, 7.733, 5.712], [5.084, 4.227, 6.653], [10.095, 8.07, 7.008], [2.203, 3.553, 6.245], [0.196, 9.522, 7.364], [6.27, 3.27, 6.085], [4.989, 9.603, 8.078], [5.09, 1.803, 11.79], [9.394, 0.018, 7.278], [8.778, 1.821, 10.323], [4.62, 3.908, 9.831], [2.123, 1.965, 5.94], [2.11, 5.696, 10.743], [8.066, 7.552, 14.407], [4.505, 2.35, 10.378], [6.756, 10.362, 6.362], [8.835, 9.25, 5.094], [2.416, 7.186, 10.168], [6.73, 9.382, 12.749], [10.26, 2.956, 8.735], [2.582, 0.539, 6.527], [6.294, 7.138, 6.585], [2.956, 9.802, 10.411], [7.734, 7.048, 5.904], [0.319, 6.845, 14.946], [8.414, 4.464, 9.782], [7.428, 4.916, 10.996], [7.366, 6.41, 11.526], [2.538, 5.676, 15.57], [5.746, 9.293, 15.752], [10.331, 5.324, 7.516], [0.856, 0.894, 10.427], [0.84, 5.071, 9.965], [8.749, 2.976, 9.235], [4.368, 0.748, 12.752], [3.7, 4.014, 5.837], [5.882, 8.677, 9.112], [4.024, 2.813, 18.03], [1.883, 7.342, 22.399], [5.381, 0.659, 23.927], [0.133, 0.972, 22.1], [5.38, 3.466, 23.865], [2.165, 7.471, 20.142], [8.884, 2.092, 22.394], [7.056, 4.344, 16.421], [8.85, 8.988, 16.456], [1.881, 0.659, 23.922], [3.434, 3.776, 19.823], [5.351, 10.298, 20.105], [5.384, 8.719, 23.873], [5.384, 7.343, 22.403], [3.712, 0.17, 18.299], [0.156, 1.143, 18.457], [3.634, 10.007, 23.498], [1.759, 10.049, 20.107], [0.135, 10.009, 23.496], [8.929, 4.403, 19.811], [3.632, 0.973, 22.107], [8.883, 5.906, 23.924], [5.378, 5.905, 23.926], [7.137, 8.751, 21.922], [0.35, 5.031, 16.095], [0.133, 6.225, 22.104], [2.397, 6.965, 13.82], [5.384, 7.658, 20.24], [1.881, 5.905, 23.92], [3.632, 6.226, 22.104], [1.879, 3.466, 23.859], [7.132, 6.227, 22.111], [8.984, 10.238, 11.563], [3.626, 3.495, 21.909], [0.13, 4.755, 23.489], [5.384, 2.407, 20.236], [0.132, 8.746, 21.918], [1.672, 0.883, 13.956], [0.026, 3.274, 19.641], [3.629, 4.756, 23.49], [5.382, 2.091, 22.398], [6.94, 5.322, 18.223], [3.411, 8.074, 12.428], [7.134, 10.009, 23.502], [1.936, 2.378, 20.285], [1.882, 2.091, 22.391], [7.017, 3.908, 19.701], [1.886, 8.717, 23.868], [8.882, 3.467, 23.863], [0.128, 3.497, 21.906], [3.706, 9.627, 16.612], [5.227, 6.408, 18.549], [10.354, 0.026, 20.104], [1.533, 4.774, 19.974], [7.131, 3.5, 21.912], [7.133, 0.976, 22.113], [8.884, 8.718, 23.876], [9.169, 1.796, 20.347], [4.566, 1.132, 16.079], [7.131, 4.756, 23.495], [6.895, 9.083, 19.808], [3.468, 9.195, 19.833], [8.88, 9.239, 19.895], [8.888, 0.66, 23.924], [5.443, 1.273, 18.592], [6.793, 2.799, 17.948], [7.075, 2.487, 14.862], [5.243, 4.932, 20.016], [1.806, 5.841, 12.331], [3.642, 8.749, 21.917], [3.358, 5.485, 18.49], [8.884, 7.345, 22.404], [2.205, 2.44, 16.185], [0.611, 3.821, 14.475], [6.927, 10.417, 18.033], [5.917, 0.559, 14.177], [3.841, 8.165, 17.962], [7.902, 3.915, 12.22], [6.646, 5.075, 14.476], [6.39, 7.176, 13.222], [0.404, 2.155, 14.081], [0.422, 3.476, 17.595], [2.65, 8.917, 14.868], [6.817, 3.615, 13.532], [0.686, 6.328, 17.702], [1.796, 6.214, 18.983], [4.402, 3.736, 15.54], [0.748, 1.726, 16.934], [5.311, 3.091, 12.797], [6.742, 7.906, 18.097], [7.156, 9.076, 16.844], [10.132, 1.53, 15.583], [9.543, 8.086, 15.021], [10.101, 1.933, 12.561], [5.235, 5.888, 16.516]]}, "structure_after_r2SCAN": {"cell_angstrom": [10.5, 10.5, 29.0], "elements": "O O O O O Si O Si O O O O Si O Si O Si O Si O O O O Si O Si Si Si O Si O O O Si O Si Si O Si Si O O Si O O Si O Si O O O O O O O Si Si O O O O Si O O O O O O Si O O Si O Hf O O O O Hf Hf O O Hf O O Hf O O Hf O Hf O O O O O Hf O Hf O O O O O O O Hf O O O Hf Hf Hf O O Hf O Hf Hf O O O Hf Hf Hf O O O O O O Hf Hf Hf O O Hf O O O O O O Hf O O O Y O O O Y Ge O O Ge O Ge O Ge O O Ge O Ge O O", "tags": "00010111010101100110000000010110111000000010110111001100010111111011110112222121121122112121222212112222122121122112121222111122211211121111121211111111111111111111111", "positions_angstrom": [[1.98, 3.914, 7.833], [7.871, 2.614, 7.951], [5.545, 5.747, 6.455], [4.954, 8.024, 10.216], [4.013, 0.08, 5.875], [1.735, 9.937, 14.711], [3.369, 4.578, 10.429], [4.424, 5.233, 15.318], [9.98, 6.447, 5.073], [5.957, 4.553, 10.484], [4.756, 4.007, 8.223], [6.776, 1.06, 11.616], [0.583, 4.335, 8.563], [7.029, 9.518, 9.904], [3.444, 8.244, 10.781], [0.914, 9.46, 8.813], [7.845, 2.907, 6.336], [4.558, 6.139, 13.947], [1.945, 0.039, 9.426], [8.814, 4.104, 5.815], [8.344, 1.584, 5.501], [6.611, 7.559, 8.132], [1.002, 4.284, 5.419], [5.262, 9.753, 6.491], [1.362, 9.98, 6.299], [8.335, 0.04, 6.023], [10.143, 5.045, 5.914], [9.988, 1.045, 11.144], [5.351, 8.254, 5.868], [4.091, 2.39, 16.297], [1.966, 10.315, 16.317], [2.798, 0.661, 8.127], [9.196, 4.711, 16.049], [7.49, 10.077, 11.35], [0.392, 9.205, 14.18], [9.176, 7.733, 5.712], [5.084, 4.227, 6.653], [10.095, 8.07, 7.008], [2.203, 3.553, 6.245], [0.196, 9.522, 7.364], [6.27, 3.27, 6.085], [4.989, 9.603, 8.078], [5.234, 1.702, 11.729], [9.394, 0.018, 7.278], [8.834, 1.849, 10.334], [4.671, 3.862, 9.824], [2.123, 1.965, 5.94], [2.167, 5.619, 10.714], [8.37, 7.43, 14.32], [4.654, 2.287, 10.336], [6.756, 10.362, 6.362], [8.835, 9.25, 5.094], [2.513, 7.09, 10.108], [6.943, 9.295, 12.674], [10.26, 2.956, 8.735], [2.582, 0.539, 6.527], [6.294, 7.138, 6.585], [2.968, 9.738, 10.374], [7.734, 7.048, 5.904], [0.624, 6.708, 14.868], [8.403, 4.497, 9.658], [7.472, 4.939, 10.902], [7.462, 6.427, 11.44], [2.824, 5.495, 15.494], [6.07, 9.144, 15.602], [10.331, 5.324, 7.516], [0.943, 0.933, 10.389], [0.851, 5.054, 9.97], [8.756, 2.98, 9.218], [4.545, 0.608, 12.666], [3.7, 4.014, 5.837], [5.904, 8.68, 9.087], [4.399, 2.639, 17.893], [2.307, 7.135, 22.233], [5.804, 0.452, 23.761], [0.556, 0.766, 21.935], [5.803, 3.259, 23.699], [2.579, 7.272, 19.998], [9.307, 1.885, 22.228], [7.378, 4.198, 16.258], [9.214, 8.859, 16.326], [2.304, 0.452, 23.756], [3.812, 3.604, 19.671], [5.767, 10.104, 19.939], [5.808, 8.512, 23.707], [5.808, 7.136, 22.238], [4.093, -0.003, 18.153], [0.57, 0.978, 18.343], [4.057, 9.801, 23.332], [2.18, 9.864, 19.978], [0.558, 9.803, 23.331], [9.308, 4.189, 19.655], [4.056, 0.767, 21.941], [9.307, 5.7, 23.758], [5.802, 5.699, 23.761], [7.56, 8.544, 21.756], [0.666, 4.861, 15.987], [0.556, 6.019, 21.939], [2.594, 6.839, 13.762], [5.808, 7.466, 20.082], [2.305, 5.699, 23.754], [4.056, 6.019, 21.938], [2.303, 3.26, 23.694], [7.556, 6.02, 21.946], [9.124, 10.174, 11.415], [4.05, 3.289, 21.744], [0.554, 4.548, 23.323], [5.827, 2.208, 20.077], [0.556, 8.54, 21.753], [1.926, 0.762, 13.8], [0.41, 3.072, 19.484], [4.052, 4.549, 23.325], [5.805, 1.885, 22.232], [7.298, 5.148, 18.072], [3.442, 8.018, 12.368], [7.558, 9.802, 23.337], [2.351, 2.192, 20.128], [2.305, 1.884, 22.225], [7.39, 3.718, 19.529], [2.31, 8.51, 23.702], [9.305, 3.261, 23.697], [0.551, 3.29, 21.74], [4.046, 9.459, 16.472], [5.59, 6.226, 18.404], [10.772, -0.189, 19.955], [1.903, 4.581, 19.816], [7.554, 3.293, 21.746], [7.556, 0.77, 21.947], [9.308, 8.512, 23.71], [9.583, 1.576, 20.202], [4.892, 0.99, 15.942], [7.554, 4.55, 23.33], [7.301, 8.887, 19.631], [3.879, 9.017, 19.677], [9.285, 9.042, 19.72], [9.311, 0.453, 23.758], [5.832, 1.092, 18.425], [7.158, 2.622, 17.772], [7.372, 2.391, 14.715], [5.616, 4.743, 19.87], [1.914, 5.751, 12.306], [4.065, 8.543, 21.751], [3.723, 5.305, 18.344], [9.308, 7.138, 22.238], [2.539, 2.301, 16.067], [0.92, 3.664, 14.366], [7.306, 10.244, 17.855], [6.167, 0.484, 14.046], [4.197, 7.995, 17.811], [8.022, 3.903, 12.063], [6.888, 4.976, 14.357], [6.616, 7.119, 13.214], [0.646, 2.011, 13.977], [0.736, 3.304, 17.44], [2.961, 8.794, 14.782], [7.026, 3.52, 13.407], [1.015, 6.17, 17.591], [2.161, 6.034, 18.834], [4.72, 3.603, 15.422], [1.091, 1.543, 16.789], [5.49, 2.941, 12.784], [7.094, 7.732, 17.902], [7.504, 8.911, 16.662], [10.416, 1.375, 15.484], [9.867, 7.956, 14.901], [10.178, 1.815, 12.559], [5.542, 5.757, 16.376]]}, "run_times": ["melt and quench of 2 cells with the learned potential PET-MAD, 64 runs (167 atoms): 2,322 to 6,673 s each on 4 vCPUs (AMD EPYC, Intel Xeon).", "r²SCAN relaxation, 127 runs (167 atoms): 107 to 737 s each on 16 vCPUs (AMD EPYC, Intel Xeon).", "HSE06 single point, 4 runs (167 atoms): 471 to 529 s each on 16 vCPUs (AMD EPYC)."]}